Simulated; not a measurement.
{"formula": "Ba2La2NiW2O12", "space_group": "R-3m", "property": "relaxed structure and formation energy", "method": {"name": "r²SCAN+U (U = 2.4 eV on Ni and 3 eV on W)", "program": "dft", "known_error": "On oxides and halides with a U in our tests, it missed measured formation enthalpies by 0.03 eV per atom and volumes by 1% on average. Its competing phases and elements may have used one too. Put on one zero, their energies agreed within 0.13 meV per atom in nine of ten, but about one magnetic run in fifty ended in another state."}, "notes": ["A learned potential took the relaxation's first steps, and DFT finished it. No distortion of lower symmetry was looked for, except any that an order of spins or orbitals brings, so the crystal may be unstable against one.", "The values with spin–orbit coupling rest on a further run, with no atom moved and the spins started along c. All the others leave it out.", "The hull is built from a list of measured and predicted phases of these elements, in the same method. Most of those were relaxed by a learned potential and then loosely by DFT, which in a few left the potential's cell as it was.", "The energies of the metals with a U, and of O₂, F₂ and Cl₂, each have a shift that is fitted to measured formation enthalpies.", "A label such as O1 counts that element's sites, in the structure's order.", "The formation energy is relative to bcc Ba, double hcp La, Ni's fitted energy, W's fitted energy and O₂'s fitted energy.", "Our list of phases has no other structure of this formula, so none was compared.", "The relaxed crystal is itself among the listed phases, one from the Materials Project.", "The formation energy isn't corrected for spin–orbit coupling.", "In our tests on oxides of divalent Mn or Ni, the gap in r²SCAN with a U was mostly too narrow, by up to 1.8 eV.", "r²SCAN+U can choose the wrong magnetic order, or give one to a crystal that really has none."], "caution": "Some of these results are doubtful; see the notes after them.", "structure": {"cell": {"a": 5.651, "c": 27.442}, "sites": [["Ba", "6c", 0, 0, 0.1329], ["La", "6c", 0, 0, 0.2939], ["Ni", "3a", 0, 0, 0], ["W", "6c", 0, 0, 0.4188], ["O", "18h", 0.1554, 0.8446, 0.6282], ["O", "18h", 0.1677, 0.8323, 0.2157]], "relaxed_in": "r²SCAN+U (U = 2.4 eV on Ni and 3 eV on W)", "before_relaxation": {"source": "a calculated one from the Materials Project", "space_group": "R-3m", "cell": {"a": 5.724, "c": 27.84}, "sites": [["Ba", "6c", 0, 0, 0.1338], ["La", "6c", 0, 0, 0.293], ["Ni", "3a", 0, 0, 0], ["W", "6c", 0, 0, 0.4172], ["O", "18h", 0.1555, 0.8445, 0.629], ["O", "18h", 0.1666, 0.8334, 0.2164]]}}, "values": {"formation_energy_eV_per_atom": -2.907, "energy_above_hull_meV_per_atom": 20, "band_gap_eV": 3.21, "gap_is_direct": true, "least_direct_gap_eV": 3.21, "density_g_per_cm3": 7.69, "volume_Å3_per_atom": 13.31, "magnetic_order": "ferromagnetic", "kind_of_order_is_decided_in_this_method": false, "net_moment_μB_per_formula_unit": 2.0, "band_gap_with_spin_orbit_eV": 3.16, "dimensions_of_bonding": 3, "is_polar": false, "nearest_neighbours_Å": {"W–O": 1.85, "Ni–O": 2.04, "La–O": 2.62, "Ba–O": 2.8}, "neighbours": {"Ba": "12 O (3 at 2.80, 6 at 2.86 and 3 at 3.12 Å) [BaO₁₂ anticuboctahedron]", "La": "12 O (3 at 2.62, 3 at 2.70 and 6 at 2.83 Å) [LaO₁₂ cuboctahedron]", "Ni": "6 O at 2.04 Å [NiO₆ octahedron, angles 84 to 96°]", "W": "6 O (3 at 1.85 and 3 at 1.99 Å) [WO₆ octahedron, angles 83 to 99°]", "O1": "1 W at 1.99 Å, 1 Ni at 2.04 Å (W–O–Ni 171°), 3 La (1 at 2.62 and 2 at 2.83 Å) and 1 Ba at 3.12 Å", "O2": "1 W at 1.85 Å, 1 La at 2.70 Å and 3 Ba (1 at 2.80 and 2 at 2.86 Å)"}, "shortest_distances_of_other_pairs_Å": {"La–W": 3.43, "La–Ni": 3.44, "Ba–W": 3.51, "Ba–Ni": 3.65, "Ba–Ba": 3.75, "La–La": 3.91}, "lowest_mixture_of_other_formulas": [{"formula": "Ba2NiWO6", "space_group": "Fm-3m", "share_of_atoms": 0.526, "formation_energy_eV_per_atom": -2.617, "structure_is_from": "the Materials Project"}, {"formula": "La2WO6", "space_group": "P2_12_12_1", "share_of_atoms": 0.474, "formation_energy_eV_per_atom": -3.272, "structure_is_from": "the Materials Project"}], "energy_above_that_mixture_meV_per_atom": 20}, "measured": ["Measured on Ba2La2NiW2O12 (R-3): saturation moment per atom 0.1053 μB (powder, 2 K, DC magnetisation).", "Measured on Ba2La2Ni(WO6)2 (R-3): saturation moment per atom 0.09842 μB (powder, 2 K, SQUID saturation magnetization)."], "notes_on_the_results": {"notes": ["The lowest orders that were compared lie within 1 meV per magnetic atom of each other, so in this method the crystal would order only below about 10 K, if at all, unless other pairs of spins couple more strongly.", "Through its 12 O, Ba shares faces with 3 Ba, 4 La, 1 Ni and 3 W, and corners with 6 Ba, 3 La and 3 W. Through its 12 O, La shares faces with 4 Ba, 3 La, 3 Ni and 4 W, and corners with 3 Ba and 6 La. Through its 6 O, Ni shares faces with 2 Ba and 6 La, and corners with 6 W. Through its 6 O, W shares faces with 3 Ba and 4 La, and corners with 3 Ba and 3 Ni.", "The magnetic order is undecided, since the lowest states are too close to rank with confidence.", "Occupations of the d shells' natural orbitals, out of 1 for each spin, with U = 2.4 eV on Ni and 3 eV on W: Ni, majority 1.00, 0.99 × 4 and minority 0.99 × 3, 0.14 × 2; W, 0.40 × 2, 0.35 × 2, 0.33 in both spins.", "The band gap is direct, at the zone-boundary point k = (0.5, 0, 0.5). Both edges of the gap belong to the majority spin. The conduction bands are as low at a point near k = (0.45, 0, 1.38), to within 0.01 eV. Here k is in the reciprocal axes of the conventional cell."]}, "run_times": {"relaxation_and_ground_state": ["The learned potential PET-OMat, first guess at the structure, which DFT may not use (19 atoms): 8 s on 4 vCPUs (Intel Xeon).", "r²SCAN+U single point, 4 runs: from 12 s (19 atoms, 32 k-points, light settings) to 28 s (38 atoms, 16 k-points, spin-polarised, light settings) on 4 vCPUs (AMD EPYC), summing to 71 s.", "r²SCAN+U single point, 4 runs (spin-polarised): from 11 s (38 atoms, 16 k-points, light settings) to 20 s (38 atoms, 98 k-points) on 16 vCPUs (AMD EPYC), summing to 61 s.", "r²SCAN+U relaxation (19 atoms, 32 k-points, spin-polarised, 7 steps): 13 s on 16 vCPUs (AMD EPYC).", "r²SCAN+U single point with band energies, 3 runs (19 atoms, 196 k-points, spin-polarised): from 15 s (bands at 12 k-points) to 23 s (bands at 48 k-points) on 16 vCPUs (AMD EPYC), summing to 57 s.", "r²SCAN+U single point with band energies (19 atoms, 36 k-points, bands at 16 k-points, spin-polarised): 23 s on 4 vCPUs (AMD EPYC).", "r²SCAN+U+SOC single point with band energies (19 atoms, 36 k-points, bands at 16 k-points): 75 s on 16 vCPUs (AMD EPYC).", "Together these used 62 vCPU-minutes."]}}